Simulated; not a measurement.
{"fragment": "O", "formula": "O", "covered_by": "O*, 16 in the cell, or 9.1 a nm²", "face": "Mo(110)", "about": "Part of a network of reactions for the thermal atomic layer deposition of Mo on itself. The slab was cut from the crystal at rev-vdW-DF2's lattice (a = 3.149 Å), and is 6.7 Å thick, with its lowest 50% of atoms held. In rev-vdW-DF2's tests of this slab with Cl, CO and an adatom, a finer k-mesh than the energies' moved an energy of adsorption by up to 0.03 eV (1.5%), a wider cell (where the site was the same) by 0.02 eV (0.8%), and more held layers by 0.02 eV (0.9%), where the percentages are of those energies' mean size. ", "method": "Plane-wave PAW DFT in our DFT code. rev-vdW-DF2 made the structures and vibrations, from starts that learned potentials proposed, and r²SCAN+rVV10, optB88-vdW and RPBE are single points on those structures. optB88-vdW is close kin to rev-vdW-DF2, so their agreement shows little. RPBE has no dispersion, so it binds large fragments too weakly, to the slab and to each other. A star marks what is adsorbed. Energies are electronic, with no zero-point energy unless they say so. PET-MAD ran with D3 dispersion. The slab is Mo100, with its lowest 50 atoms held, in a cell of 1.75 nm² by 20 Å, with a dipole correction. Its k-mesh is 2×2 shifted for structures and 3×3 for energies, which are extrapolated from a Gaussian smearing of 0.2 eV. Each energy had a search for lower electronic states. rev-vdW-DF2's also tested for a magnet, and the other methods have spin only where it found one. In a bond or a structure the slab's atoms are marked (s) and the layer's (l), and z is from the slab's highest atom under the layer alone. Atoms count as bonded within 1.22 times the sum of their covalent radii plus 0.1 Å, and hollows of different stacking aren't told apart. Wavenumbers are with the slab held still, so by the reduced mass the stretch of a bond to one of its atoms is too low, by up to about half where that atom is much the lighter. The layer is held still too, so the stretch of a heavy atom's bond to one of its light atoms can be several times too low. The layer's copies are spectators, and whatever the equation names is added to them. Every structure has that same count, which stay whole on the slab but are arranged anew, and its energy is taken against the layer alone, as its own search arranged it, which needn't be the lowest way. What is added can squeeze the spectators into the rest of a small cell, which can cost more than on a wide face at this coverage. Only a metal atom that is added, bare or in a complex, may bond to spectators, and not if one of its ligands is their like. Any other bond to one counts as another species, and so as another step. Whether such a layer would form, or last at a process's temperature, isn't tested here.", "the_layer_alone_in_rev-vdW-DF2": {"copies_by_their_bonds": {"O to 3 Mo": 15, "O to 4 Mo": 1}}, "known_errors": ["Against 9 binding energies of H, O and small molecules on Ru, Rh and Ir, derived from measurements, the mean absolute error was 0.33 eV (29% of the mean size) in rev-vdW-DF2, 0.49 (43%) in r²SCAN+rVV10, 0.33 (29%) in optB88-vdW and 0.29 (25%) in RPBE. In rev-vdW-DF2, all of them were too strong. RPBE's error is mostly that of NH₃ and two alkanes, which it binds too weakly or not at all. In rev-vdW-DF2, 7 differences between them of over 0.2 eV (0.61 on average) were 25% off, and 100% had the right sign. So rev-vdW-DF2 missed our pass mark (0.2 eV and 25%, with differences under 50% off and 85% right in sign). Trends between faces are barely tested. No measured case had a halogen, a precursor or a large ligand, or was on Mo or a compound.", "That check is of clean faces. Among spectators only two values were checked, water's binding among O on Ru and CO's barrier to burning among O on Rh (with 0.44 of a layer, against the measured 0.5), and the mean absolute error was 0.18 eV (20% of the mean size) in rev-vdW-DF2, 0.33 (37%) in r²SCAN+rVV10, 0.18 (21%) in optB88-vdW and 0.27 (30%) in RPBE. These are too few for a pass.", "A lower arrangement may exist. A fragment that is no step's reactant has seldom had such a start.", "Of 161 random states and tops on covered faces, a search twice as long from another seed found one lower by over 0.1 eV for 29 (18%), by 1.12 eV at most, and only a higher one for 25. It found one for 1 of the 2 that had none.", "In 14 random cases with no spin in the narrower cells, VASP's r²SCAN+rVV10 gave the saddles' heights over their two ends within 0.008 eV of this program's on average (1.0% of their mean size), and 0.04 eV at worst."], "search": "The learned potential PET-MAD relaxed 56 starts, and then 32 changes to the lowest. Another learned potential relaxed the lowest again. DFT relaxed 4 of the proposed structures.", "reaction": "H2O(g) → O* + H2(g)", "its_energy_eV": {"covered": {"rev-vdW-DF2": -1.32, "r²SCAN+rVV10": -1.44, "optB88-vdW": -1.37, "RPBE": -0.86, "range": "0.58 eV, 46% of their mean size (0.12 eV without RPBE)", "signs": "agree"}, "clean": {"rev-vdW-DF2": -1.82, "r²SCAN+rVV10": -1.92, "optB88-vdW": -1.91, "RPBE": -1.41}}, "rise_from_the_clean_face_eV": {"rev-vdW-DF2": 0.51, "r²SCAN+rVV10": 0.48, "optB88-vdW": 0.54, "RPBE": 0.54, "range": "0.06 eV, 12% of their mean size (0.06 eV without RPBE)", "signs": "agree"}, "in_rev-vdW-DF2": {"bonded": "O to 3 Mo", "bonded_on_the_clean_face": "O to 3 Mo", "bonds_to_the_slab_Å": {"O1–Mo(s)": [2.0, 2.06, 2.07]}, "bader_charge_e": -1.04, "work_function_eV": {"the_layer_alone": 5.62, "with_it": 5.74}, "wavenumbers_cm-1": "281 406 498", "to_the_nearest_spectators_Å": ["O1–O(l) 2.80", "O1–O(l) 3.10", "O1–O(l) 3.34"], "structure_Å": "O1 0.00 0.00 1.04; Mo(s) -0.43 -1.66 -0.11; Mo(s) -1.37 1.00 -0.16; Mo(s) 1.27 1.11 -0.03; O(l) -2.80 0.12 1.00; O(l) -1.90 -2.45 1.04; O(l) 2.72 1.94 1.06"}, "notes": ["Some of the clean face's values are from a cell of another width."], "run_times": ["a search for a fragment's layers with the learned potential PET-MAD (137 atoms): 3,365 s on 16 vCPUs (AMD EPYC).", "anneals by molecular dynamics, and relaxations with a learned potential, and not DFT (116 atoms): 121 s on one shared H100.", "relaxations with a learned potential, and not DFT, 2 runs (116 to 117 atoms): 2 s each on one shared H100.", "rev-vdW-DF2 relaxation of a slab in our DFT code, 9 runs (116 to 117 atoms): 97 to 187 s each on 16 vCPUs (AMD EPYC).", "rev-vdW-DF2 single point on a slab in our DFT code, with a search for lower electronic states, 5 runs (116 to 117 atoms): 41 to 439 s each on 16 vCPUs (AMD EPYC).", "a search for a fragment's poses with the learned potential PET-MAD (101 atoms): 49 s on 16 vCPUs (AMD EPYC).", "a search for a fragment's poses among spectators with the learned potential PET-MAD (117 atoms): 197 s on 16 vCPUs (AMD EPYC).", "r²SCAN+rVV10 single point on a slab in our DFT code, with a search for lower electronic states, 2 runs (116 to 117 atoms): 307 to 350 s each on 16 vCPUs (AMD EPYC).", "optB88-vdW single point on a slab in our DFT code, with a search for lower electronic states, 2 runs (116 to 117 atoms): 74 to 82 s each on 16 vCPUs (AMD EPYC).", "RPBE single point on a slab in our DFT code, with a search for lower electronic states, 2 runs (116 to 117 atoms): 62 to 79 s each on 16 vCPUs (AMD EPYC).", "rev-vdW-DF2 force constants of an adsorbate by finite differences in our DFT code (117 atoms): 210 s on 16 vCPUs (AMD EPYC)."]}